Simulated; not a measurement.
{"fragment": "cyclo[CH2CH2CHCHCH]", "formula": "C5H7", "face": "IrSi(011)", "about": "Part of a network of reactions for the thermal atomic layer deposition of IrSi on itself. The slab was cut from the crystal at rev-vdW-DF2's lattice (a = 5.556, b = 3.295, c = 6.265 Å), and is 7.4 Å thick, with its lowest 50% of atoms held and Si outermost. In rev-vdW-DF2 it had the lowest surface energy, by only 1 to 3%, of 38 endings of 9 low-index faces that aren't polar, each in its smallest cell, at chemical potentials midway between those of the film's equilibria with its two neighbouring solids. In rev-vdW-DF2's tests of this slab with Cl, CO and an adatom, a finer k-mesh than the energies' moved an energy of adsorption by up to 0.03 eV (1.6%), and more held layers by 0.07 eV (4.1%), where the percentages are of those energies' mean size.", "method": "Plane-wave PAW DFT. rev-vdW-DF2 made the structures and vibrations, from starts that learned potentials proposed, and r²SCAN+rVV10, optB88-vdW and RPBE are single points on those structures. optB88-vdW is close kin to rev-vdW-DF2, so their agreement shows little, and RPBE has no dispersion, so it binds large fragments too weakly. A star marks what is adsorbed. Each fragment is alone in its cell on a clean face, where a film that grows is crowded and rough. Energies are electronic, with no zero-point energy unless they say so. The slab is Ir48Si48, with its lowest 48 atoms held, in a cell of 1.57 nm² by 25 Å, with a dipole correction. Its k-mesh is 2×2 shifted for structures and 2×2 shifted for energies, which are extrapolated from a Gaussian smearing of 0.2 eV. Each energy had a search for lower electronic states. rev-vdW-DF2's also tested for a magnet, and the other methods have spin only where it found one. Free molecules and solids were relaxed in rev-vdW-DF2 too, in cells and meshes of their own, and each method has one cutoff for them and the slab. Atoms count as bonded within 1.22 times the sum of their covalent radii plus 0.1 Å, and hollows of different stacking aren't told apart. Wavenumbers are with the slab held still, so by the reduced mass the stretch of a bond to one of its atoms is too low, by up to about half where that atom is much the lighter.", "search": "The learned potential PET-MAD relaxed 112 starts, which were made by docking it at random sites. It then tried 96 changes to the lowest. Another learned potential relaxed 144 more starts. DFT relaxed 4 of the proposed structures.", "known_errors": ["Against 9 binding energies of H, O and small molecules on Ru, Rh and Ir, derived from measurements, the mean absolute error was 0.33 eV (29% of the mean size) in rev-vdW-DF2, 0.49 (43%) in r²SCAN+rVV10, 0.33 (29%) in optB88-vdW and 0.29 (25%) in RPBE. In rev-vdW-DF2, all of them were too strong. RPBE's error is mostly that of NH₃ and two alkanes, which it binds too weakly or not at all. In rev-vdW-DF2, 7 differences between them of over 0.2 eV (0.61 on average) were 25% off, and 100% had the right sign. So rev-vdW-DF2 missed our pass mark (0.2 eV and 25%, with differences under 50% off and 85% right in sign). Trends between faces are barely tested. No measured case had a halogen, a precursor or a large ligand, or was on Mo or a compound.", "A random 75 early fragments were searched again, about three times as hard and from another seed. In rev-vdW-DF2 that found a state over 0.1 eV lower (3% of a mean formation energy) in 6 of them, by at most 0.8 eV. The larger ones among them had had about 50 to 65 starts on PET-MAD, where later ones have 112."], "first_starts_that_became_something_else_on_PET-MAD": {"cyclo[CCHCH2CH2CH]* + H*": 1}, "formation_energy_eV": {"reaction": "5 CH4(g) → cyclo[CH2CH2CHCHCH]* + 6.5 H2(g)", "rev-vdW-DF2": 3.68, "r²SCAN+rVV10": 4.0, "optB88-vdW": 3.76, "RPBE": 5.32, "range": "1.64 eV, 39% of their mean size (0.32 eV without RPBE)", "signs": "agree"}, "in_rev-vdW-DF2": {"bonded": "C to 1 Ir; C to 1 Si (×2)", "bonds_to_the_slab_Å": {"C1–Ir(s)": [2.22], "C3–Si(s)": [1.91], "C11–Si(s)": [1.9]}, "own_bonds_Å": {"C1–C3": 1.54, "C3–C5": 1.53, "C5–C8": 1.54, "C1–C11": 1.56, "C8–C11": 1.55}, "bader_charge_e": -1.23, "bader_charges_e": {"C1": -0.12, "C3": -0.61, "C5": 0.05, "C8": 0.04, "C11": -0.62}, "work_function_eV": {"clean": 4.95, "with_it": 4.66}, "d_band_centre_of_the_bonded_atoms_when_clean_eV": -2.08, "largest_move_of_a_slab_atom_Å": 0.2, "poses_and_their_eV_above_it_on_the_structures_mesh": [["C to 1 Ir; C to 1 Si (×2)", 0.0], ["C to 1 Ir; C to 1 Si (×2)", 0.02], ["C to 1 Ir; C to 1 Si (×2)", 0.08]], "structure_Å": "C1 0.00 0.00 1.40; H2 -0.65 0.84 1.69; C3 -0.47 -1.38 1.89; H4 -1.54 -1.38 2.15; C5 0.45 -1.76 3.04; H6 0.07 -1.32 3.98; H7 0.52 -2.85 3.20; C8 1.81 -1.14 2.67; H9 2.37 -1.84 2.02; H10 2.45 -0.94 3.55; C11 1.47 0.16 1.90; H12 1.57 1.06 2.52; Ir(s) -0.06 0.03 -0.82; Si(s) -0.31 -2.23 0.18; Si(s) 2.21 0.36 0.16"}, "run_times": ["a search for a fragment's poses with the learned potential PET-MAD (108 atoms): 492 s on 16 vCPUs (AMD EPYC).", "relaxations with a learned potential, and not DFT (108 atoms): 20 s on one shared H100.", "rev-vdW-DF2 relaxation of a slab, 5 runs (96 to 108 atoms): 55 to 153 s each on 16 vCPUs (AMD EPYC).", "rev-vdW-DF2 single point on a slab, with a search for lower electronic states, 3 runs (96 to 108 atoms): 29 to 306 s each on 16 vCPUs (AMD EPYC).", "r²SCAN+rVV10 single point on a slab, with a search for lower electronic states, 2 runs (96 to 108 atoms): 116 to 292 s each on 16 vCPUs (AMD EPYC, Intel Xeon).", "optB88-vdW single point on a slab, with a search for lower electronic states, 2 runs (96 to 108 atoms): 31 to 134 s each on 16 vCPUs (AMD EPYC, Intel Xeon).", "RPBE single point on a slab, with a search for lower electronic states, 2 runs (96 to 108 atoms): 21 to 47 s each on 16 vCPUs (AMD EPYC, Intel Xeon).", "rev-vdW-DF2 force constants of an adsorbate by finite differences in the DFT code, 2 runs (108 atoms): 830 to 929 s each on 16 vCPUs (AMD EPYC)."]}